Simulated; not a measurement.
{"formula": "MnFeSi2O6", "space_group": "C2/c", "property": "surface energy and band edges", "of": {"face": "(0 0 1)", "termination": "O, with O at 0.51 Å and O at 0.69 Å beneath it as cut"}, "method": {"name": "r²SCAN+U (U = 1.7 eV on Mn and 2.5 eV on Fe) on a slab, with HSE06 for the band edges that are marked so", "program": "dft", "known_error": "Magnets with a gap are untested, and on ten faces of other crystals ionisation energies were on average 0.8 eV too low in r²SCAN and 0.4 eV off in HSE06, and up to 1.7 and 1.1 too low. No slab in those tests had a U."}, "notes": ["The cut parts groups that share a corner in the crystal, and leaves the bridging O on only one of them. Such a face may bond again in a way that wasn't found, and lie much lower.", "The slab was started in the crystal's magnetic order, and no other was tried at the face.", "The band edges are the crystal's own, and leave out the face's states in the gap.", "The moments are sizes, for each element's outermost atoms, however deep those lie. Each is within a sphere whose radius is about 0.4 of its atom's shortest bond, so a change in that bond at the face changes the value by that alone.", "The cut breaks 4.4 Fe–O (1.96 Å), 4.4 Mn–O (2.13 Å) and 4.4 Si–O (1.65 Å) bonds per nm², for the two new faces together.", "The slab is bare and stoichiometric. A learned potential (PET-OMat) chose its cut and starting positions, from which r²SCAN+U relaxed it, with its middle held. A reconstruction may have been missed.", "The remaining notes are on the crystal's structure and ground state.", "In our tests on oxides, the gap in r²SCAN with a U missed measured ones by 0.5 eV on average, and was about as often too wide as too narrow.", "r²SCAN+U can choose the wrong magnetic order, or give one to a crystal that really has none."], "caution": "Some of these results are doubtful; see the notes after them.", "structure": {"cell": {"a": 9.852, "b": 9.311, "c": 5.318, "beta": 109.41}, "sites": [["Mn", "4e", 0, 0.1013, 0.25], ["Fe", "4e", 0, 0.7487, 0.25], ["Si", "8f", 0.1992, 0.4157, 0.2313], ["O", "8f", 0.1213, 0.2646, 0.1258], ["O", "8f", 0.1261, 0.0875, 0.6613], ["O", "8f", 0.1464, 0.5265, 0.9754]], "relaxed_in": "r²SCAN+U (U = 1.7 eV on Mn and 2.5 eV on Fe)", "starting_structure": "a calculated one from the Alexandria database", "slab": {"atoms": 80, "thickness_A": 20.1, "surface_cell": {"a": 6.78, "b": 6.78, "gamma": 93.2}}}, "values": {"surface_energy_J_per_m2": 1.49, "ionisation_energy_eV": 5.67, "electron_affinity_eV": 2.63, "ionisation_energy_hse06_eV": 5.95, "electron_affinity_hse06_eV": 2.2, "gap_at_face_eV": 2.52, "empty_surface_states_below_conduction_bottom_eV": 0.52, "tensile_surface_stress_averaged_over_directions_N_per_m": 3.4, "outer_atoms_move_out_from_slab_middle_A": {"O": -0.51}, "moment_within_spheres_of_topmost_atoms_μB": {"Fe": 3.33, "Mn": 4.11}, "their_moment_within_spheres_in_the_crystal_μB": {"Fe": 3.32, "Mn": 4.23}}, "ground_state": {"method": "r²SCAN+U", "program": "dft", "energy_above_hull_meV_per_atom": 3, "magnetic_order": "antiferromagnetic"}, "notes_on_the_results": {"notes": ["In HSE06 the crystal and the slab may have their open shells in different states, so its band edges are less sure.", "In the slab's middle, the orbitals that have a U started from the crystal's own filling. Near its faces they went on from a thinner slab's, which had started from that too. The free atoms were slightly shaken. Some or all of the outer Fe ions ended in another filling than the crystal's. The outer ions' other fillings weren't searched, and one may lie lower.", "The remaining notes are on the crystal's structure and ground state.", "The crystal's relaxation moved far from the starting structure."]}, "run_times": {"this_property": ["The learned potential PET-OMat, first guess at the structure, which DFT may not use (20 atoms): 9 s on 4 vCPUs (AMD EPYC).", "The learned potential PET-OMat, screening and relaxations of candidate slabs, 4 runs: from 2.0 min (at most 96 atoms, 1 face) to 14 min (at most 96 atoms, 12 faces) on 16 vCPUs (AMD EPYC), summing to 25 min.", "r²SCAN+U relaxation in a fixed cell, 9 runs (spin-polarised): from 22 s (20 atoms, 72 k-points, 5 steps) to 7.6 min (100 atoms, 8 k-points, cell with vacuum, 7 steps) on 16 vCPUs, summing to 22 min.", "r²SCAN+U single point, 2 runs (20 atoms, spin-polarised): 33 s (45 k-points) and 54 s (48 k-points) on 4 vCPUs (Intel Xeon).", "r²SCAN+U single point, 10 runs (spin-polarised): from 9 s (20 atoms, 72 k-points) to 84 s (100 atoms, 12 k-points, cell with vacuum) on 16 vCPUs, summing to 7.4 min.", "r²SCAN+U single point with band energies, 3 runs (spin-polarised, cell with vacuum): from 79 s (60 atoms, 12 k-points, bands at 29 k-points) to 2.8 min (100 atoms, 12 k-points, bands at 22 k-points) on 16 vCPUs (AMD EPYC), summing to 5.6 min.", "r²SCAN+U single point with band energies, 2 runs (20 atoms, bands at 1 k-point, spin-polarised): 26 s (24 k-points) and 32 s (36 k-points) on 4 vCPUs (Intel Xeon).", "HSE06 single point (20 atoms, 24 k-points, spin-polarised): 56 s on 16 vCPUs (Intel Xeon).", "HSE06 single point, 3 runs (spin-polarised, cell with vacuum): from 33 min (40 atoms, 6 k-points) to 85 min (60 atoms, 6 k-points) on 16 vCPUs, summing to 2.7 h.", "Together these used 59 vCPU-hours.", "These runs were for 3 cuts of its faces together."]}}